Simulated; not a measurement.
{"material": "amorphous Al₅₉Sr₃₁Si₁₀ oxide", "nominal_atomic_percent": {"Al": 24.63, "O": 58.25, "Si": 4.18, "Sr": 12.94}, "how_its_cells_were_made": "The learned potential PET-MAD-S 1.6 cooled 6 melts of about 97 atoms (starting temperature 3600 to 4000 K) at 79 to 87 K/ps, with its pressure corrected to DFT's, to 45% of their starting temperature, and then to 300 K in a few ps. VASP, in r²SCAN+rVV10 without spin, then relaxed each glass's atoms and volume at 0 K. Springs kept the hot anions from pairing. So fast a quench leaves more disorder than a real glass has, and the composition may really crystallise or unmix.", "cells": 6, "density": {"method": "The volume that VASP's r²SCAN+rVV10 gave after the learned potential's quench.", "known_error": "It was 4% from the measured density (root mean square) in 45 oxide glasses and dense films.", "g_per_cm3": 3.4}, "thermal_conductivity": {"method": "Calculated by the harmonic theory of Allen and Feldman, in r²SCAN+rVV10 without spin, by our plane-wave PAW DFT code. That relaxed each cell's atoms again at its volume, to 0.003 eV/Å, and found its force constants by perturbation theory, at 500 eV and Γ. They were interpolated to 4×4×4 wavevectors, with the long-ranged forces of the Born charges. A mode's diffusivity sums its couplings to the others by the heat flux, and we gave that sum's delta function a Gaussian's standard deviation of 1.3 meV, which is four spacings of the lower half of the modes. The modes have Bose–Einstein statistics, and the structure is frozen at every temperature. Anharmonicity, the long free paths of sound waves, any electrons' heat and a film's interfaces are left out.", "known_error": "It usually reads low, and it failed its check on films. For about 55 bulk oxide glasses at room temperature, it gave a median 0.8 of the measured value, and 0.65 to 1.1 for eight in ten. About a quarter of those were measured as diffusivities, which we multiplied by our own heat capacities. For 19 oxide and nitride films the median was 0.8 too, but that range was 0.5 to 1.6, and it predicted the changes between one laboratory's films no better than assuming none. In–Zn and In–Ga–Zn oxides read 0.45 to 0.75, and no oxide of Hf or Zr could be checked. Other temperatures are nearly unchecked, and the cold values can be much lower still, as Si₃N₄'s was at 100 K.", "numerical_tests": "In tests on three to fourteen oxide cells each, other k-points, a higher cutoff or HSE06 moved the value at 300 K by under 2%. Twice the atoms moved Al₂O₃'s by 2%, and SiO₂'s by −1 ± 8%. VASP's force constants, with our own sum, agreed within 3% in two cells.", "at_300_k_w_per_m_k": 0.824, "its_standard_error_over_the_cells": 0.02, "by_cell_at_300_k_w_per_m_k": {"1": 0.857, "2": 0.814, "3": 0.844, "4": 0.836, "5": 0.84, "6": 0.754}, "thermal_diffusivity_at_300_k_mm2_per_s": 0.401, "by_temperature_w_per_m_k": {"100 K": 0.416, "150 K": 0.577, "200 K": 0.689, "250 K": 0.768, "300 K": 0.824, "400 K": 0.897, "500 K": 0.939, "600 K": 0.965}}, "minimum_thermal_conductivity": {"method": "Cahill and Pohl's formula, for comparison, with the speeds of sound from Voigt's averages of VASP's r²SCAN+rVV10 elastic constants. For those a learned potential proposed how the ions follow a strain.", "known_error": "For about 75 oxides and nitrides, the value at 300 K was a median 1.0 times the measured one, and 0.7 to 1.6 for eight in ten. Such cells' Young's moduli average about a fifth under the measured ones, so the speeds are probably a tenth low.", "longitudinal_and_transverse_speeds_km_per_s": [5.81, 3.12], "at_300_k_w_per_m_k": 1.0, "at_high_temperature_w_per_m_k": 1.2}, "thermodynamics": {"method": "Our harmonic sums over the same r²SCAN+rVV10 modes of our DFT code, at constant volume.", "known_error": "They weren't checked against measurements. They leave out anharmonicity, expansion, the glass transition and the configurational entropy.", "heat_capacity_j_per_g_k": {"100 K": 0.244, "150 K": 0.365, "200 K": 0.463, "250 K": 0.541, "300 K": 0.603, "400 K": 0.69, "500 K": 0.744, "600 K": 0.778}, "vibrational_entropy_at_300_k_j_per_k_and_mole_of_atoms": 17.8, "zero_point_energy_mev_per_atom": 81.4}, "vibrations": {"method": "Our sums over the same harmonic r²SCAN+rVV10 modes and Allen–Feldman diffusivities of our DFT code, with the cells pooled. A participation ratio is 1 where all atoms share a mode's energy equally.", "known_error": "They weren't checked against measurements. In four cells of various glasses, VASP's wavenumbers agreed within about 5 cm⁻¹ (root mean square). So small a cell describes the lowest band poorly, and overstates a localised mode's participation ratio.", "columns": ["per cent of the modes", "their mean diffusivity in mm²/s", "per cent of the conductivity at 300 K", "their mean participation ratio at Γ", "per cent of the infrared intensity at Γ, by the Born charges of every cell"], "by_wavenumber_per_cm": {"0 to 100": [8.4, 0.593, 17.8, 0.16, 1.3], "100 to 200": [16.8, 0.495, 28.9, 0.35, 4.7], "200 to 300": [14.3, 0.433, 19.9, 0.47, 4.7], "300 to 400": [13.1, 0.408, 15.4, 0.44, 8.4], "400 to 500": [10.2, 0.323, 8.3, 0.39, 9.7], "500 to 600": [7.2, 0.224, 3.4, 0.32, 5.8], "600 to 700": [8.4, 0.196, 2.8, 0.26, 13.5], "700 to 800": [6.8, 0.168, 1.5, 0.17, 17.9], "800 to 900": [7.6, 0.149, 1.2, 0.14, 18.0], "900 to 1000": [5.1, 0.16, 0.7, 0.1, 10.9], "1000 to 1100": [1.7, 0.122, 0.1, 0.06, 4.1], "1100 to 1200": [0.2, 0.041, 0.0, 0.02, 0.7], "1200 to 1300": [0.1, 0.02, 0.0, 0.02, 0.3]}}, "dielectric_response": {"method": "Perturbation theory in r²SCAN+rVV10 by our DFT code, on a shifted 2×2×2 mesh, with the ions' part from the harmonic modes at Γ. One soft mode can dominate that part in a cell, so these are medians over every cell.", "known_error": "These weren't themselves checked against measurements. In 356 oxide cells both constants were a median 2% above those of a method in VASP, whose static constant erred by about 25% against measured oxides. That one was 1.6 to 1.8 times too high for five of nine films with much La or Zr, and only 0.4 to 0.6 of the four highest measured constants, those of Nb₂O₅, SrTa₂O₆, LaLuO₃ and a bismuth borate.", "electronic_dielectric_constant": 2.73, "static_dielectric_constant": 9.2, "mean_born_charges_e": {"Al": 2.54, "O": -1.83, "Si": 2.98, "Sr": 2.42}}, "run_times": ["r²SCAN+rVV10 relaxation, perturbation theory with a field and Allen–Feldman sums in our DFT code, 6 runs (96 to 98 atoms): 387 to 528 s each on 16 vCPUs (AMD EPYC)."]}